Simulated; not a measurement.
{"material": "amorphous Ga₂O₃ on monolayer MoS₂", "family": "amorphous insulators on monolayer channels", "design": {"channel": "MoS2", "host": "Ga", "guest": null, "share": 0.1, "nitrogen": 0}, "what": "one periodic stack of amorphous Ga₂O₃ and monolayer MoS₂, with two interfaces", "formula": "Ga54Mo12H8O85S24", "method": "A stack is periodic, with one perfect trigonal prismatic sheet of 12 formula units between the two faces of a film of the insulator. The film was melted and quenched alone by the learned potential PET-MAD, with every mass set to 25 u, and four hydrogens on each face, which extra anions balance (two H₂O in an oxide). Restraints kept it within 21 Å, the anions apart, and each hydrogen on an anion near its face. That potential, with D3's dispersion, laid the sheet on the film and set the stack's height. Then r²SCAN+rVV10 relaxed its atoms for up to about eight steps at Γ, and r²SCAN at one other k-point lined up the sheet and the film's middle by the potentials at their atoms. The insulator's edges are medians over 6 cells of the glass alone, which PET-MAD quenched and r²SCAN relaxed. They are from PBE0 with 1/ε∞ of exact exchange, in one snapshot of PET-MAD's zero-point and 300 K vibrations. The sheet is cut from the 2H crystal, as r²SCAN+rVV10 relaxes that. Its edges are the free sheet's in HSE06, each moved as spin–orbit coupling moves r²SCAN's. The code is our DFT code, but for the crystal, the spin–orbit shifts and the glass's ε∞, which are VASP's.", "check_against_measurements": {"summary": "This method failed its check, against 20 barriers for holes by photoemission on MoS₂ and WS₂ of one or more layers. A change of insulator was 1.31 eV off (root mean square), where 0.5 was allowed and predicting no change gives 1.28. The values were 1.0 eV off, and the worst, one each of TiO₂ and ZnO, 2.5 eV. Three changes of channel on silica were 0.95 eV off, against 0.57. Six conduction edges by internal photoemission were from 0.4 eV too low to 1.4 eV too high. These figures are from before hydrogen was tethered to the anions in the melt. The channel's gap, which the barrier for electrons subtracts, is unchecked, as are the density, the permittivity and the bonds.", "properties": {}}, "caveats": ["The barriers rest on the dipoles of the film's faces, which the potential and the assumed amount of hydrogen set, and the standard errors leave that out. The potential feels no long-range field, and nothing keeps a film unpolarised. So a stack's barriers are for the film's middle, between faces whose own can differ by 2 eV. An insulator that is grown on a sheet may meet it quite differently, and its screening of the sheet's gap isn't included.", "A stack has a gap if r²SCAN gives it over 0.3 eV at its one k-point. The others are averaged in, and the mean is unsound if they are the majority.", "By our own rule, a cell is partly crystallised if its cations' strongest Bragg peak is over half a perfect crystal's. Glassy ones have 0.15 to 0.4 of it, and some lie between.", "The hybrid's gaps of these glasses can miss those of real films by about 2 eV either way. Silica's is 9.9 eV against a measured 8.9 (Afanas'ev and Stesmans, 2000).", "The quick quench leaves defects in some films, such as molecules of water, or silicon with under four anions."], "this_stack": {"electron_barrier_ev": 0.388, "hole_barrier_ev": 2.209, "r2scan_gap_at_one_k_point_ev": 1.984}, "mean_of_all_stacks": {"electron_barrier_ev": 0.221, "hole_barrier_ev": 2.376, "percent_with_a_gap": 100.0}, "partly_crystallised": false, "strongest_bragg_peak_of_the_cations": 0.212, "closest_pair_across_without_hydrogen": {"atoms": "S–O", "angstrom": 2.9}, "hydrogens_on_no_anion": 0, "oxygens_with_two_or_more_hydrogens": 0, "quench_ps": 15.0, "structure_from_learned_potential": {"lattice_angstrom": [[11.0, 0.0, 0.0], [-5.5, 9.526, 0.0], [0.0, 0.0, 25.502]], "sites_fractional": [["Mo", 0.1791, 0.6683, 0.0593], ["S", 0.8442, 0.3355, 0.9984], ["S", 0.8448, 0.3348, 0.1207], ["Mo", 0.3457, 0.0012, 0.0589], ["S", 0.0117, 0.6668, 0.9989], ["S", 0.0128, 0.6699, 0.1204], ["Mo", 0.1797, 0.1692, 0.0581], ["S", 0.8441, 0.8351, 0.9983], ["S", 0.8461, 0.8366, 0.1204], ["Mo", 0.3446, 0.5023, 0.0585], ["S", 0.011, 0.1702, 0.9981], ["S", 0.014, 0.1696, 0.1184], ["Mo", 0.5115, 0.8351, 0.0591], ["S", 0.1775, 0.5024, 0.9978], ["S", 0.1787, 0.5025, 0.1201], ["Mo", 0.5118, 0.3353, 0.0592], ["S", 0.1793, 0.001, 0.9978], ["S", 0.1782, 0.002, 0.1191], ["Mo", 0.678, 0.6689, 0.0599], ["S", 0.3463, 0.3358, 0.9974], ["S", 0.3448, 0.3364, 0.1193], ["Mo", 0.8445, 0.002, 0.0589], ["S", 0.5126, 0.6692, 0.9982], ["S", 0.5102, 0.6686, 0.1203], ["Mo", 0.6786, 0.169, 0.0594], ["S", 0.3453, 0.8347, 0.9981], ["S", 0.3453, 0.8348, 0.12], ["Mo", 0.8447, 0.5011, 0.0599], ["S", 0.5126, 0.1691, 0.998], ["S", 0.5109, 0.1683, 0.1201], ["Mo", 0.0115, 0.8348, 0.0589], ["S", 0.679, 0.5035, 0.9994], ["S", 0.6779, 0.5018, 0.1208], ["Mo", 0.0114, 0.337, 0.059], ["S", 0.6784, 0.0025, 0.9985], ["S", 0.6782, 0.0022, 0.1201], ["Ga", 0.2531, 0.9093, 0.7146], ["Ga", 0.5722, 0.628, 0.5624], ["Ga", 0.9504, 0.8938, 0.327], ["O", 0.9189, 0.9536, 0.3943], ["Ga", 0.0392, 0.2675, 0.492], ["Ga", 0.3982, 0.5334, 0.3481], ["Ga", 0.3817, 0.2569, 0.6854], ["Ga", 0.339, 0.3005, 0.4463], ["O", 0.2931, 0.3703, 0.3878], ["O", 0.4485, 0.6952, 0.681], ["O", 0.4235, 0.4256, 0.7179], ["O", 0.1357, 0.4395, 0.4551], ["Ga", 0.1657, 0.5898, 0.4954], ["Ga", 0.3414, 0.4382, 0.7833], ["Ga", 0.2169, 0.2263, 0.8668], ["O", 0.7911, 0.5477, 0.4325], ["O", 0.0745, 0.0698, 0.8923], ["O", 0.9695, 0.7628, 0.887], ["O", 0.5827, 0.6411, 0.3446], ["Ga", 0.9686, 0.6536, 0.4053], ["O", 0.1643, 0.9386, 0.4218], ["Ga", 0.5249, 0.8125, 0.4621], ["O", 0.7101, 0.1573, 0.6898], ["O", 0.4406, 0.9674, 0.7369], ["O", 0.518, 0.5067, 0.8151], ["O", 0.3065, 0.9782, 0.5196], ["O", 0.8072, 0.1395, 0.7862], ["O", 0.26, 0.0867, 0.7231], ["O", 0.0309, 0.806, 0.704], ["O", 0.0039, 0.9885, 0.608], ["O", 0.6322, 0.2514, 0.3643], ["Ga", 0.3039, 0.3464, 0.5709], ["Ga", 0.326, 0.0421, 0.3768], ["O", 0.0516, 0.0874, 0.3093], ["O", 0.9676, 0.7439, 0.3459], ["Ga", 0.8718, 0.8564, 0.561], ["O", 0.2619, 0.2474, 0.6336], ["O", 0.6115, 0.9711, 0.5038], ["O", 0.116, 0.2694, 0.5596], ["Ga", 0.1527, 0.8273, 0.2638], ["Ga", 0.8909, 0.7666, 0.7489], ["O", 0.7074, 0.7218, 0.7306], ["O", 0.9269, 0.3348, 0.5288], ["O", 0.7736, 0.0582, 0.3345], ["O", 0.4938, 0.1482, 0.584], ["Ga", 0.6721, 0.5978, 0.4641], ["Ga", 0.8385, 0.3207, 0.8047], ["O", 0.9608, 0.3856, 0.7444], ["O", 0.3918, 0.3055, 0.5203], ["O", 0.64, 0.255, 0.486], ["O", 0.488, 0.8321, 0.2975], ["O", 0.1481, 0.538, 0.6586], ["Ga", 0.7641, 0.5433, 0.5974], ["Ga", 0.8057, 0.0314, 0.4037], ["O", 0.4042, 0.1738, 0.4352], ["O", 0.8626, 0.1537, 0.4581], ["O", 0.8094, 0.41, 0.6139], ["O", 0.2753, 0.412, 0.8764], ["O", 0.0649, 0.3119, 0.3402], ["Ga", 0.6603, 0.2213, 0.6272], ["Ga", 0.4096, 0.7648, 0.7449], ["O", 0.3996, 0.927, 0.4063], ["O", 0.965, 0.2689, 0.6403], ["O", 0.085, 0.6437, 0.2534], ["Ga", 0.9084, 0.2094, 0.2988], ["O", 0.6936, 0.8174, 0.5846], ["O", 0.2561, 0.8858, 0.3253], ["Ga", 0.9928, 0.4153, 0.596], ["O", 0.2837, 0.5615, 0.7695], ["O", 0.7776, 0.8206, 0.2911], ["O", 0.7658, 0.5127, 0.2964], ["O", 0.0032, 0.122, 0.7032], ["O", 0.9416, 0.4688, 0.8462], ["O", 0.5404, 0.2467, 0.6815], ["O", 0.9422, 0.1435, 0.2333], ["O", 0.4287, 0.8353, 0.5971], ["O", 0.3167, 0.4203, 0.2886], ["Ga", 0.6852, 0.6229, 0.2891], ["Ga", 0.1316, 0.542, 0.7295], ["O", 0.6472, 0.2844, 0.7917], ["Ga", 0.0428, 0.9892, 0.4489], ["O", 0.5545, 0.8053, 0.7919], ["O", 0.2226, 0.7383, 0.741], ["Ga", 0.1195, 0.4626, 0.3833], ["O", 0.6916, 0.4571, 0.8888], ["Ga", 0.9469, 0.5359, 0.2973], ["Ga", 0.0497, 0.8598, 0.6357], ["Ga", 0.8932, 0.2115, 0.7094], ["O", 0.0908, 0.689, 0.4617], ["Ga", 0.5777, 0.1542, 0.7357], ["O", 0.3426, 0.744, 0.4833], ["O", 0.7201, 0.1192, 0.584], ["Ga", 0.3622, 0.809, 0.3468], ["O", 0.3943, 0.2288, 0.8619], ["Ga", 0.0684, 0.0684, 0.2369], ["O", 0.5534, 0.2512, 0.2442], ["O", 0.2462, 0.1857, 0.218], ["Ga", 0.2633, 0.8618, 0.4602], ["O", 0.6863, 0.5607, 0.5357], ["Ga", 0.9501, 0.9131, 0.859], ["Ga", 0.6891, 0.9754, 0.8244], ["O", 0.027, 0.8872, 0.2505], ["O", 0.6293, 0.8695, 0.4022], ["Ga", 0.3088, 0.6408, 0.6192], ["Ga", 0.0608, 0.1735, 0.6283], ["Ga", 0.6438, 0.8494, 0.3265], ["Ga", 0.8621, 0.5737, 0.8614], ["Ga", 0.1092, 0.0963, 0.7515], ["O", 0.1378, 0.1809, 0.4619], ["O", 0.9987, 0.934, 0.788], ["Ga", 0.4536, 0.1723, 0.5104], ["O", 0.5704, 0.6807, 0.4893], ["Ga", 0.6741, 0.3125, 0.2978], ["O", 0.9148, 0.7251, 0.5945], ["O", 0.762, 0.8585, 0.8489], ["Ga", 0.3684, 0.15, 0.2534], ["Ga", 0.5724, 0.3742, 0.8364], ["Ga", 0.5523, 0.6036, 0.6878], ["O", 0.2346, 0.9064, 0.6389], ["O", 0.2042, 0.2505, 0.7938], ["O", 0.9946, 0.5215, 0.3675], ["O", 0.1496, 0.5778, 0.5662], ["O", 0.8105, 0.6485, 0.8046], ["O", 0.5317, 0.4389, 0.4331], ["O", 0.3186, 0.9654, 0.2264], ["O", 0.5577, 0.5295, 0.2367], ["Ga", 0.2085, 0.252, 0.3293], ["Ga", 0.3619, 0.9578, 0.5854], ["Ga", 0.6306, 0.343, 0.4216], ["Ga", 0.6526, 0.6968, 0.8044], ["O", 0.8527, 0.3364, 0.2799], ["O", 0.6155, 0.5537, 0.6298], ["O", 0.9063, 0.8689, 0.4937], ["O", 0.3261, 0.1649, 0.3255], ["Ga", 0.6151, 0.9301, 0.5736], ["O", 0.6263, 0.052, 0.8718], ["O", 0.2962, 0.62, 0.3678], ["O", 0.3853, 0.5406, 0.5822], ["Ga", 0.7485, 0.1791, 0.5098], ["H", 0.5729, 0.4538, 0.2255], ["H", 0.3912, 0.4395, 0.2624], ["H", 0.9367, 0.1903, 0.2022], ["H", 0.3935, 0.9468, 0.2354], ["H", 0.409, 0.1707, 0.8867], ["H", 0.1981, 0.4294, 0.8807], ["H", 0.6046, 0.0048, 0.9052], ["H", 0.0165, 0.7798, 0.9206]]}, "structure_after_r2scan": {"lattice_angstrom": [[11.0, 0.0, 0.0], [-5.5, 9.526, 0.0], [0.0, 0.0, 25.502]], "sites_fractional": [["Mo", 0.2693, 0.7401, 0.0588], ["S", 0.9357, 0.4087, 0.9975], ["S", 0.9349, 0.406, 0.1204], ["Mo", 0.4364, 0.0736, 0.0575], ["S", 0.1015, 0.7397, 0.9981], ["S", 0.1033, 0.7417, 0.1203], ["Mo", 0.2695, 0.2405, 0.0578], ["S", 0.9331, 0.9058, 0.9987], ["S", 0.9383, 0.9103, 0.1213], ["Mo", 0.4354, 0.5728, 0.0589], ["S", 0.101, 0.2406, 0.9976], ["S", 0.104, 0.2416, 0.1195], ["Mo", 0.6023, 0.9059, 0.0584], ["S", 0.2693, 0.5736, 0.9975], ["S", 0.2688, 0.5736, 0.1203], ["Mo", 0.6022, 0.4068, 0.059], ["S", 0.2688, 0.0733, 0.9964], ["S", 0.2715, 0.0748, 0.1183], ["Mo", 0.7688, 0.7402, 0.0606], ["S", 0.4375, 0.4079, 0.9972], ["S", 0.4339, 0.4048, 0.1199], ["Mo", 0.9358, 0.0745, 0.0589], ["S", 0.6035, 0.7388, 0.998], ["S", 0.6006, 0.7397, 0.1208], ["Mo", 0.7687, 0.2409, 0.0581], ["S", 0.4359, 0.9054, 0.9971], ["S", 0.4364, 0.9075, 0.1194], ["Mo", 0.9353, 0.5738, 0.0598], ["S", 0.6027, 0.2417, 0.9967], ["S", 0.6018, 0.239, 0.1195], ["Mo", 0.1028, 0.9078, 0.0587], ["S", 0.7695, 0.5752, 0.999], ["S", 0.7683, 0.5724, 0.1215], ["Mo", 0.1022, 0.4077, 0.0588], ["S", 0.7693, 0.0734, 0.9973], ["S", 0.7678, 0.0743, 0.1193], ["Ga", 0.2321, 0.8958, 0.715], ["Ga", 0.5505, 0.6106, 0.5614], ["Ga", 0.9303, 0.8774, 0.3262], ["O", 0.9005, 0.9394, 0.3934], ["Ga", 0.0153, 0.2483, 0.4915], ["Ga", 0.3792, 0.5148, 0.3481], ["Ga", 0.3609, 0.2397, 0.6844], ["Ga", 0.3154, 0.2821, 0.4455], ["O", 0.2689, 0.3497, 0.3866], ["O", 0.4295, 0.6809, 0.6804], ["O", 0.4049, 0.4111, 0.7155], ["O", 0.113, 0.4199, 0.4547], ["Ga", 0.142, 0.5706, 0.4946], ["Ga", 0.3246, 0.4243, 0.7788], ["Ga", 0.1998, 0.217, 0.8699], ["O", 0.7672, 0.5268, 0.4318], ["O", 0.056, 0.0574, 0.8928], ["O", 0.9489, 0.7505, 0.888], ["O", 0.564, 0.6213, 0.3452], ["Ga", 0.9446, 0.6319, 0.4042], ["O", 0.1432, 0.9213, 0.4221], ["Ga", 0.5013, 0.7944, 0.4617], ["O", 0.6909, 0.1441, 0.6909], ["O", 0.4205, 0.9539, 0.7364], ["O", 0.4939, 0.4917, 0.8152], ["O", 0.2854, 0.9603, 0.5195], ["O", 0.7836, 0.1274, 0.7892], ["O", 0.2406, 0.0749, 0.7249], ["O", 0.0111, 0.7947, 0.7054], ["O", 0.9779, 0.9725, 0.6101], ["O", 0.6039, 0.2282, 0.3644], ["Ga", 0.2811, 0.3289, 0.5703], ["Ga", 0.3046, 0.0234, 0.3767], ["O", 0.0255, 0.0712, 0.3065], ["O", 0.9448, 0.7267, 0.3463], ["Ga", 0.8496, 0.8424, 0.5616], ["O", 0.2404, 0.2299, 0.6331], ["O", 0.5869, 0.9526, 0.504], ["O", 0.093, 0.2526, 0.5596], ["Ga", 0.1286, 0.8033, 0.265], ["Ga", 0.8704, 0.7566, 0.7501], ["O", 0.6865, 0.7075, 0.7305], ["O", 0.9021, 0.3148, 0.5282], ["O", 0.751, 0.0373, 0.3336], ["O", 0.4711, 0.1327, 0.5844], ["Ga", 0.6487, 0.5786, 0.4631], ["Ga", 0.8182, 0.3106, 0.8046], ["O", 0.9398, 0.3732, 0.7446], ["O", 0.3693, 0.2881, 0.5199], ["O", 0.617, 0.2371, 0.486], ["O", 0.4661, 0.8108, 0.2977], ["O", 0.1286, 0.5218, 0.6591], ["Ga", 0.7438, 0.5274, 0.5963], ["Ga", 0.7832, 0.0123, 0.403], ["O", 0.3815, 0.1562, 0.435], ["O", 0.8388, 0.1334, 0.4579], ["O", 0.7875, 0.3932, 0.6132], ["O", 0.2595, 0.3944, 0.8897], ["O", 0.0449, 0.2957, 0.3375], ["Ga", 0.6385, 0.2045, 0.6274], ["Ga", 0.3905, 0.7519, 0.7439], ["O", 0.3783, 0.9086, 0.4068], ["O", 0.9424, 0.253, 0.6401], ["O", 0.0627, 0.6204, 0.2539], ["Ga", 0.889, 0.184, 0.2967], ["O", 0.6698, 0.8001, 0.5844], ["O", 0.2346, 0.865, 0.3258], ["Ga", 0.9687, 0.3965, 0.5948], ["O", 0.265, 0.5473, 0.7689], ["O", 0.7569, 0.8011, 0.2908], ["O", 0.7446, 0.4884, 0.2981], ["O", 0.9888, 0.1161, 0.7054], ["O", 0.9182, 0.4591, 0.8459], ["O", 0.5202, 0.2311, 0.6818], ["O", 0.9198, 0.1201, 0.2295], ["O", 0.4034, 0.8175, 0.5972], ["O", 0.2993, 0.4043, 0.288], ["Ga", 0.669, 0.6035, 0.2899], ["Ga", 0.1124, 0.5283, 0.7298], ["O", 0.6262, 0.2729, 0.7921], ["Ga", 0.0211, 0.9715, 0.4487], ["O", 0.5343, 0.7915, 0.7911], ["O", 0.2028, 0.7243, 0.7405], ["Ga", 0.0996, 0.4426, 0.3825], ["O", 0.6683, 0.4493, 0.8905], ["Ga", 0.9238, 0.5067, 0.2964], ["Ga", 0.0266, 0.8445, 0.6367], ["Ga", 0.8741, 0.1997, 0.7097], ["O", 0.0669, 0.6693, 0.4613], ["Ga", 0.5582, 0.1407, 0.7366], ["O", 0.319, 0.7247, 0.4836], ["O", 0.6954, 0.1007, 0.5843], ["Ga", 0.3418, 0.7897, 0.3474], ["O", 0.3741, 0.2136, 0.8623], ["Ga", 0.0433, 0.0446, 0.2341], ["O", 0.5285, 0.2265, 0.2443], ["O", 0.2227, 0.1668, 0.2186], ["Ga", 0.24, 0.8429, 0.4602], ["O", 0.6653, 0.5437, 0.5348], ["Ga", 0.9287, 0.9013, 0.8608], ["Ga", 0.6654, 0.9604, 0.8256], ["O", 0.0062, 0.8669, 0.2514], ["O", 0.6074, 0.8501, 0.4022], ["Ga", 0.2858, 0.6227, 0.6184], ["Ga", 0.04, 0.159, 0.629], ["Ga", 0.6226, 0.8283, 0.3263], ["Ga", 0.8391, 0.5633, 0.8628], ["Ga", 0.0919, 0.0872, 0.7544], ["O", 0.1156, 0.1631, 0.4621], ["O", 0.9777, 0.9235, 0.7893], ["Ga", 0.4306, 0.1547, 0.51], ["O", 0.5484, 0.6633, 0.4888], ["Ga", 0.6501, 0.2878, 0.2978], ["O", 0.8933, 0.7106, 0.5946], ["O", 0.7409, 0.8455, 0.8492], ["Ga", 0.3432, 0.1262, 0.2527], ["Ga", 0.5506, 0.3611, 0.8381], ["Ga", 0.5351, 0.5917, 0.6865], ["O", 0.213, 0.8954, 0.6396], ["O", 0.187, 0.2434, 0.7967], ["O", 0.9735, 0.501, 0.3672], ["O", 0.1261, 0.5577, 0.5657], ["O", 0.7883, 0.6376, 0.8056], ["O", 0.5075, 0.421, 0.4323], ["O", 0.2913, 0.9409, 0.2259], ["O", 0.5456, 0.5136, 0.236], ["Ga", 0.1869, 0.234, 0.3266], ["Ga", 0.3391, 0.9421, 0.5858], ["Ga", 0.6065, 0.3241, 0.4211], ["Ga", 0.6301, 0.6825, 0.8049], ["O", 0.8278, 0.3092, 0.2796], ["O", 0.5961, 0.5384, 0.6292], ["O", 0.8848, 0.8544, 0.4943], ["O", 0.2992, 0.1418, 0.3249], ["Ga", 0.59, 0.9115, 0.5737], ["O", 0.5865, 0.0214, 0.8729], ["O", 0.2767, 0.601, 0.3684], ["O", 0.3636, 0.5233, 0.582], ["Ga", 0.7239, 0.1594, 0.5092], ["H", 0.5571, 0.4349, 0.2257], ["H", 0.3711, 0.423, 0.2609], ["H", 0.8861, 0.1414, 0.1977], ["H", 0.3679, 0.9234, 0.233], ["H", 0.3855, 0.1486, 0.8844], ["H", 0.1853, 0.4086, 0.9031], ["H", 0.5321, 0.9522, 0.8992], ["H", 0.0104, 0.7717, 0.918]]}, "definitions": "The barrier for holes is the channel's valence edge less the insulator's, and that for electrons is the insulator's conduction edge less the channel's. By our own rule, the glass's valence edge passes over one filled level for every 20 anions, which in oxides usually puts it 0.2 to 0.7 eV under the highest, and with nitrogen can put it further. Its conduction edge passes over up to as many empty levels that are spread over fewer than ten atoms.", "run_times": ["r²SCAN and HSE06 on the channel in our DFT code, 2 runs (3 to 12 atoms): 8 to 30 s each on 16 vCPUs (AMD EPYC, Intel Xeon).", "melt, quench and vibrations of the glass with PET-MAD, 6 runs (125 atoms): 2,142 to 2,286 s each on 4 vCPUs (AMD EPYC).", "r²SCAN relaxation of the glass in our DFT code, 6 runs (125 atoms): 135 to 645 s each on 16 vCPUs (AMD EPYC, Intel Xeon).", "levels of the glass in our DFT code, once with HSE06 and twice with dielectric-dependent PBE0, 6 runs (125 atoms): 434 to 827 s each on 16 vCPUs (AMD EPYC).", "melt and quench of the film with PET-MAD, 16 runs (147 atoms): 1,385 to 2,966 s each on 4 vCPUs (AMD EPYC, Intel Xeon).", "relaxation of the sheet on the film with PET-MAD and D3, 16 runs (183 atoms): 419 to 687 s each on 4 vCPUs (AMD EPYC).", "r²SCAN+rVV10 relaxation of the stack in our DFT code, 15 runs (183 atoms): 72 to 253 s each on 16 vCPUs (AMD EPYC, Intel Xeon).", "r²SCAN+rVV10 relaxation of the stack in our DFT code, with no result as it stopped with an error, 2 runs: 187 to 217 s each on 16 vCPUs (AMD EPYC)."]}